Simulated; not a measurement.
{"formula": "Rb2NaIn3Br6", "space_group": "C2/m", "property": "relaxed structure and formation energy", "method": {"name": "r²SCAN+rVV10", "program": "dft"}, "notes": ["A learned potential took the relaxation's first steps, and DFT finished it. No distortion of lower symmetry was looked for, except any that an order of spins or orbitals brings, so the crystal may be unstable against one.", "The hull is built from a list of measured and predicted phases of these elements, in the same method. Most of those were relaxed by a learned potential and then loosely by DFT, which in a few left the potential's cell as it was.", "A label such as In1 counts that element's sites, in the structure's order.", "The formation energy is relative to bcc Rb, bcc Na, fcc In and solid Br₂.", "Our list of phases has no other structure of this formula, so none was compared.", "The gap of a halide in r²SCAN+rVV10 is typically 25 to 35% too narrow, by our tests."], "values": {"formation_energy_eV_per_atom": -1.277, "energy_above_hull_meV_per_atom": 64, "cohesive_energy_eV_per_atom": 2.91, "band_gap_eV": 2.73, "gap_is_direct": false, "least_direct_gap_eV": 2.82, "density_g_per_cm3": 4.0, "volume_Å3_per_atom": 35.24, "magnetic_order": "none", "dimensions_of_bonding": 3, "is_polar": false, "nearest_neighbours_Å": {"Na–Br": 2.96, "In–Br": 3.17, "Rb–Br": 3.35}, "neighbours": {"Rb": "6 Br (2 at 3.35, 2 at 3.36 and 2 at 3.42 Å) [RbBr₆ octahedron, angles 79 to 97°]", "Na": "6 Br (4 at 2.96 and 2 at 3.14 Å) [NaBr₆ octahedron]", "In1": "6 Br (4 at 3.26 and 2 at 3.42 Å) [InBr₆ octahedron, angles 78 to 102°]", "In2": "6 Br (2 at 3.17, 2 at 3.24 and 2 at 3.57 Å)", "Br1": "1 Na at 3.14 Å, 3 In (2 at 3.17 and 1 at 3.42 Å) and 2 Rb at 3.42 Å", "Br2": "1 Na at 2.96 Å, 3 In (1 at 3.24, 1 at 3.26 and 1 at 3.57 Å) and 2 Rb at 3.35 and 3.36 Å"}, "lowest_mixture_of_other_formulas": [{"formula": "RbInBr3", "space_group": "P-3", "share_of_atoms": 0.417, "formation_energy_eV_per_atom": -1.4, "structure_is_by_analogy": true}, {"formula": "Rb3InBr6", "space_group": "Pnma", "share_of_atoms": 0.278, "formation_energy_eV_per_atom": -1.648, "structure_is_by_analogy": true}, {"formula": "NaBr", "space_group": "Fm-3m", "share_of_atoms": 0.167, "formation_energy_eV_per_atom": -1.8, "structure_is_from": "the Materials Project"}, {"formula": "In", "share_of_atoms": 0.139}], "energy_above_that_mixture_meV_per_atom": 64}, "structure": {"cell": {"a": 8.132, "b": 13.828, "c": 7.958, "beta": 109.05}, "sites": [["Rb", "4g", 0, 0.3358, 0], ["Na", "2a", 0, 0, 0], ["In", "2d", 0, 0.5, 0.5], ["In", "4h", 0, 0.1703, 0.5], ["Br", "4i", 0.217, 0, 0.7378], ["Br", "8j", 0.2245, 0.1482, 0.2331]], "relaxed_in": "r²SCAN+rVV10", "before_relaxation": {"source": "a calculated one from the Alexandria database", "space_group": "C2/m", "cell": {"a": 8.25, "b": 14.308, "c": 8.167, "beta": 109.8}, "sites": [["Rb", "4g", 0, 0.3328, 0], ["Na", "2a", 0, 0, 0], ["In", "2d", 0, 0.5, 0.5], ["In", "4h", 0, 0.1646, 0.5], ["Br", "4i", 0.2253, 0, 0.7424], ["Br", "8j", 0.2293, 0.1482, 0.2376]]}}, "notes_on_the_results": {"notes": ["Through its 6 Br, Na shares edges with 6 In, and corners with 6 In. Through its 6 Br, each In shares edges with 2 Na and 6 In, and corners with 2 Na. That count leaves out Rb.", "No moments survive from a start with parallel spins.", "The band gap is indirect, from a point near k = (0.6, 0, 0.01) to the zone-boundary point k = (0, 0, 0.5). The least direct gap lies at the zone-boundary point k = (0, 0, 0.5). Here k is in the reciprocal axes of the conventional cell."], "on_the_method": {"known_error": "On compounds with a large volume per atom in our tests, it missed measured formation enthalpies by 0.06 eV per atom and volumes by 1.7% on average. Its competing phases and elements may have used any of our builds. Put on one zero, their energies agreed within 0.13 meV per atom in nine of ten, but about one magnetic run in fifty ended in another state."}}, "run_times": {"relaxation_and_ground_state": ["The learned potential PET-MAD, first guess at the structure, which DFT may not use (12 atoms): 8 s on 4 vCPUs (AMD EPYC).", "r²SCAN+rVV10 single point (12 atoms, 3×3×3 k-mesh, spin-polarised): 23 s on 4 vCPUs (Intel Xeon).", "r²SCAN+rVV10 relaxation, 2 runs (12 atoms): 11 s (3×3×3 k-mesh, 8 steps) and 14 s (96 k-points, 2 steps) on 16 vCPUs (Intel Xeon).", "r²SCAN+rVV10 single point with band energies, 2 runs (12 atoms, 3×3×3 k-mesh): 9 s (bands at 82 k-points) and 9 s (bands at 28 k-points) on 16 vCPUs (Intel Xeon).", "r²SCAN+rVV10 single point with band energies (12 atoms, 3×3×3 k-mesh, bands at 15 k-points): 19 s on 4 vCPUs (Intel Xeon).", "Together these used 15 vCPU-minutes."]}}